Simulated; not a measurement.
{"formula": "PbFeO(BO3)", "space_group": "Pnma", "property": "magnetic ground state among collinear orders", "method": {"name": "r²SCAN+U (U = 2.5 eV on Fe)", "program": "dft", "known_error": "On oxides and halides with a U in our tests, it told rightly whether a magnet has a net moment or is an antiferromagnet in 158 of 184, missed measured ordered moments by 0.3 μB on average, and gave an order to 10 of 11 that really have none. Its competing phases and elements may have used one too. Put on one zero, their energies agreed within 0.13 meV per atom in nine of ten, but about one magnetic run in fifty ended in another state."}, "notes": ["The moments are spins alone, and a site's is that within a sphere whose radius is about 0.4 of its atom's shortest bond.", "A label such as O3 counts that element's sites, in the structure's order.", "The values with spin–orbit coupling rest on a further run, with no atom moved and the spins started along c. All the others leave it out.", "In our tests on oxides, the gap in r²SCAN with a U missed measured ones by 0.5 eV on average, and was about as often too wide as too narrow."], "caution": "Some of these results are doubtful; see the notes after them.", "values": {"magnetic_order": "antiferromagnetic", "kind_of_order_is_decided_in_this_method": true, "net_moment_μB_per_formula_unit": 0.0, "site_moments_μB": {"Fe": [3.95, -3.95], "O3": [0.05, -0.05]}, "with_spin_orbit": {"sizes_of_spin_moments_μB": {"Fe": 3.95}}, "without_it_on_the_same_k_points": {"sizes_of_spin_moments_μB": {"Fe": 3.95}}, "list_of_orders": [{"order": "the ground state's order (spins opposed in all of the Fe–Fe pairs at 3.00 Å, none at 5.47 Å and none at 7.13 Å)", "energy_meV_per_magnetic_atom": -37}, {"order": "spins opposed in all of the Fe–Fe pairs at 3.00 Å, half at 5.47 Å and none at 7.13 Å", "energy_meV_per_magnetic_atom": -29}, {"order": "spins opposed in all of the Fe–Fe pairs at 3.00 Å, half at 5.47 Å and all at 7.13 Å", "energy_meV_per_magnetic_atom": -29}, {"order": "spins opposed in half of the Fe–Fe pairs at 3.00 Å, half at 5.47 Å and none at 7.13 Å", "energy_meV_per_magnetic_atom": -24}, {"order": "parallel spins", "energy_meV_per_magnetic_atom": 0}]}, "structure": {"cell": {"a": 7.125, "b": 6.01, "c": 8.301}, "sites": [["Pb", "4c", 0.0704, 0.25, 0.3584], ["Fe", "4a", 0, 0, 0], ["B", "4c", 0.2801, 0.25, 0.7677], ["O", "4c", 0.1802, 0.25, 0.9098], ["O", "4c", 0.3981, 0.25, 0.382], ["O", "8d", 0.168, 0.5513, 0.1969]], "relaxed_in": "r²SCAN+U (U = 2.5 eV on Fe)", "starting_structure": "a measured one from the Crystallography Open Database"}, "ground_state": {"method": "r²SCAN+U", "program": "dft", "energy_above_hull_meV_per_atom": 0}, "notes_on_the_results": {"notes": ["By their coarse meshes of k-points, the list's energies can be several meV off.", "Spins are opposed in all of the Fe–Fe pairs at 3.00 Å. The spins form alternating (010) layers, 3.0 Å apart.", "This is the lowest state found from 15 collinear starts. The list's distances and energies, per Fe, are from rougher runs with fewer k-points, on the structure relaxed from parallel spins. With the two compared states relaxed and with the full k-points, this state lies 39 meV per Fe below parallel spins. The list leaves out further states, from −20 up."]}}